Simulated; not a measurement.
{"formula": "MgCu5Au7", "space_group": "Imm2", "property": "orbital make-up of the electronic states", "method": {"name": "r²SCAN, with Löwdin's projections of the states", "program": "our DFT code", "known_error": "In our tests on 61 crystals, our DFT code and VASP agreed within 0.05 eV on a centre and 1 point on a share nine times in ten, but another choice of orbitals often changes a share by 10 to 60% of itself, and typically moves a centre by 0.1 eV, or by 0.3 for an early metal's d and 0.7 for a metal's p."}, "notes": ["Our DFT code projects the states on free atoms' orbitals, made orthogonal by Löwdin's method, and our own script averages over energy, so counts and shares are approximate.", "A shell's centre is the mean energy of the middle 80% of its filled states, over all its element's atoms, and its marks are the means around their 10% and 90% points. Its count includes its share of the bonds, so a formally empty shell has one too.", "Energies are from the Fermi level, and states are counted down to −12 eV. A shell may have gaps between its marks, so its centre is a mean and needn't be a level. Weight in a distant band can pull a mark far out, and the centre too.", "Densities of states are of both spins, and are converged to about 5%, except beside narrow peaks and in dips. Those at the Fermi level are averaged over about 0.1 eV, so beside a steep edge they take in its tail.", "These states are calculated without spin–orbit coupling, which would split Au 5d."], "caution": "Some of these results are doubtful; see the notes after them.", "values": {"filled_shells": {"Cu 3d": {"electrons_per_atom": 9.8, "centre_eV": -2.66, "lower_mark_eV": -4.7, "upper_mark_eV": -1.7}, "Au 5d": {"electrons_per_atom": 9.8, "centre_eV": -4.61, "lower_mark_eV": -6.3, "upper_mark_eV": -2.4}}, "states_at_the_fermi_level_per_eV_per_atom": 0.28, "mean_states_per_eV_per_atom_in_ranges_from_the_fermi_level": {"−1.5 to 0 eV": 0.32, "−0.3 to 0 eV": 0.29, "0 to 0.3 eV": 0.28, "0 to 1.5 eV": 0.28}, "shares_at_the_fermi_level_percent": {"Au 5d": 14, "Cu 3d": 14, "the rest": 72}, "states_at_the_fermi_level_per_eV_per_atom_of_its_element": {"Cu 3d": 0.1, "Au 5d": 0.075}}, "structure": {"cell": {"a": 5.168, "b": 8.826, "c": 8.989}, "sites": [["Mg", "2a", 0, 0, 0], ["Cu", "2b", 0, 0.5, 0.2623], ["Cu", "8e", 0.248, 0.2545, 0.2526], ["Au", "2a", 0, 0, 0.3474], ["Au", "2a", 0, 0, 0.6763], ["Au", "2b", 0, 0.5, 0.7384], ["Au", "4d", 0, 0.3115, 0.4965], ["Au", "4d", 0, 0.3299, 0.0075]], "relaxed_in": "r²SCAN", "starting_structure": "a calculated one from the Alexandria database"}, "ground_state": {"method": "r²SCAN", "program": "our DFT code", "energy_above_hull_meV_per_atom": 54, "magnetic_order": "none"}, "notes_on_the_results": {"notes": ["Within 1.5 eV of the Fermi level the density of states, per eV and atom and averaged over about 0.1 eV, is highest (0.58) at the lower end of that range. Within 1.5 eV of the Fermi level it is lowest (0.27) at the upper end of that range.", "The rest of the states lies in shells that aren't named, such as most elements' outer s, or in no orbital, as between the atoms. At the Fermi level it is so large that the named shells are a poor description. Most metals' empty p shells aren't projected on, so their neighbours' counts and shares take in part of that weight."]}, "run_times": {"this_property": ["Our DFT code, r²SCAN single point with density of states (13 atoms, 8×8×8 k-mesh, 15×15×15 k-mesh for the density of states): 3.9 min on 16 vCPUs (Intel Xeon)."]}}